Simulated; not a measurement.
{"material": "amorphous SiO₂/largely crystalline HfO₂ with an oxide layer of 75% Ga and 25% Ti", "family": "dipole layers between amorphous silica and largely crystalline hafnia", "design": {"dopant": "Ga", "codopant": "Ti", "share": 25}, "added_cations_1e14_per_cm2": {"Ga": 5.44, "Ti": 1.81}, "method": "Learned potentials made this structure. NEP89 quenched the two films, and PET-MAD relaxed them, and then, with every mass set to 25 u, melted the middle of the stack at 5000 K, held it at 3200 K for 4.5 ps, cooled it to 1400 K in 9 ps and then to 100 K, and relaxed it. r²SCAN at 500 eV (PAW, Γ point, dipole correction) then relaxed it for up to 12 steps, towards 0.12 eV/Å. Atoms tagged 0 stayed where the potentials put them, and those tagged 2 moved as one body. The undoped stacks' and crystalline oxides' values were calculated beforehand in the DFT code, with the same PAW files. A threshold shift is the vacuum step of a blank, which is the same stack with a layer of HfO₂, less this stack's.", "check_against_measurements": "This method missed its check: for six elements, differences between mean shifts were 0.32 V off, where 0.25 was allowed and predicting no change gives 0.44. That supports a large change's direction, and not its size. The other quantities are unchecked. No measured shift was compared for Ga. Measured with Ti alone, in other stacks: about +0.25 V for 1 nm of its oxide (Maeng et al., Applied Physics Letters 96, 082905, 2010).", "limits": "There is no silicon channel, gate metal or fixed charge, and the layer was put at the interface by hand. The potentials have no explicit long-range electrostatics. PET-MAD's energies favour large dipoles more than r²SCAN's do, so it probably exaggerates differences between layers. The slab's free faces can set its gap. The melt's height is fixed by an assumed volume for each oxide, which the added thickness mostly repeats.", "note": "This is one small glass. Its step scatters from glass to glass by 0.6 to 1.2 V, depending on the layer, so only the mean of many is a prediction. A state's shares are as the DFT code divides it among the atoms, and another division would give other shares.", "zero_of_the_shifts": "The blank only adds HfO₂ to HfO₂, which should shift nothing, yet its vacuum step lies 0.26 ± 0.05 V from that of the stack with no layer, for an unknown cause. So the zero of these shifts is unsure by about that much, and those from the blank were mostly more negative than the measured ones.", "threshold_shift_of_all_cells_V": {"mean": 0.077, "standard_error": 0.066, "cells": 128, "mean_from_the_stack_with_no_layer": 0.342}, "r2SCAN": {"vacuum_step_hafnia_less_silica_eV": -1.964, "slab_gap_eV": 3.098, "highest_filled_state_shares": {"O": 0.95, "Si": 0.03, "Hf": 0.01, "Ga": 0.01, "Ti": 0.0}, "lowest_empty_state_shares": {"O": 0.21, "Si": 0.0, "Hf": 0.02, "Ga": 0.02, "Ti": 0.74}, "threshold_shift_V": 0.687, "largest_force_left_eV_per_angstrom": 0.113, "dopants": {"Ga": {"effective_coordination_number": 4.01, "oxygen_bond_angstrom": 1.881, "share_of_its_oxygens_on_Si": 0.25, "share_of_its_oxygens_on_Hf": 0.55}, "Ti": {"effective_coordination_number": 4.05, "oxygen_bond_angstrom": 1.849, "share_of_its_oxygens_on_Si": 0.33, "share_of_its_oxygens_on_Hf": 0.33}}, "Si_O_Si_bridges": 42, "oxygens_on_one_Si": 12, "O_O_bonds": 0}, "structure_from_the_learned_potentials": {"cell_angstrom": [10.5, 10.5, 29.0], "elements": "O O O O O O Si O Si Si Si O O O O O Si Si Si O O O O O O Si Si Si O O O Si O O O O Si O O O O Si O O O O Si Si O O Si Si O O Si O O O O O Si Si Si Si O O O Si O O O Si O O Hf O O Hf Hf Hf O O O Hf O O O O Hf O O O Hf O O Hf O O O O Hf O Hf O O Hf O O O O O O Hf Hf Hf O Hf Hf O O O Hf Hf O Hf O O O Hf O Hf O O O O O O O O Hf Hf O O Hf Ga O O Ga O O Ga O O Ga Ti O Ti Ga Ga O O O O O O", "tags": "010001100100101110101101100111011110100001101111011100001100000110101010222211121121122122122121222111221222211122111111122211121211212121222211111111111111111111111", "positions_angstrom": [[2.609, 7.785, 8.405], [7.163, 2.221, 10.989], [5.663, 5.964, 8.622], [4.306, 8.141, 6.457], [8.296, 1.01, 6.294], [8.625, 7.537, 12.318], [7.963, 4.207, 13.266], [8.242, 5.737, 7.617], [5.286, 4.387, 8.556], [8.776, 2.33, 11.147], [10.488, 8.053, 6.571], [6.395, 3.799, 7.547], [1.927, 5.088, 15.101], [2.153, 3.563, 5.837], [5.328, 3.854, 10.06], [1.012, 9.694, 9.808], [0.94, 5.758, 11.114], [8.825, 5.439, 6.131], [1.267, 8.173, 9.25], [3.838, 4.085, 7.894], [4.811, 1.311, 10.213], [10.262, 6.564, 16.828], [0.274, 1.742, 6.127], [5.359, 0.251, 13.044], [5.718, 8.231, 12.782], [6.728, 1.001, 6.624], [0.624, 3.317, 6.371], [5.008, 7.422, 14.01], [7.751, 6.848, 9.917], [9.574, 0.893, 10.936], [6.477, 1.127, 8.252], [5.713, 0.215, 9.448], [8.79, 5.298, 14.314], [6.436, 9.873, 10.689], [4.911, 2.758, 12.453], [6.797, 8.0, 7.641], [0.559, 3.341, 9.488], [1.538, 8.068, 6.053], [9.853, 0.628, 8.322], [2.889, 5.972, 6.382], [6.051, 10.086, 6.2], [1.961, 6.314, 14.009], [1.188, 1.855, 9.728], [4.785, 4.361, 5.477], [3.582, 10.033, 20.062], [9.504, 3.261, 10.01], [1.446, 4.128, 16.315], [0.161, 0.583, 9.73], [9.567, 6.902, 5.833], [1.422, 4.475, 10.26], [6.373, 9.718, 12.349], [8.38, 6.318, 11.293], [9.976, 4.324, 5.801], [4.895, 9.647, 8.522], [7.15, 6.618, 8.434], [6.222, 2.207, 5.64], [5.282, 8.424, 15.391], [1.34, 7.207, 10.533], [7.487, 4.775, 5.368], [0.604, 3.731, 7.926], [3.409, 4.463, 6.36], [5.507, 8.925, 7.203], [6.265, 3.812, 5.926], [5.527, 2.552, 10.993], [1.563, 5.653, 12.596], [0.049, 7.833, 8.223], [8.96, 3.045, 12.634], [2.859, 7.511, 6.822], [9.842, 5.664, 11.1], [9.984, 9.557, 6.222], [5.907, 6.144, 14.418], [9.77, 0.587, 6.715], [8.871, 3.676, 21.618], [1.878, 8.927, 21.625], [7.122, 10.34, 22.103], [3.622, 1.281, 23.632], [0.24, 2.521, 18.913], [3.685, 1.705, 17.071], [1.907, 3.64, 19.512], [5.373, 2.428, 23.206], [10.007, 0.519, 15.416], [0.104, 9.294, 17.636], [3.627, 8.972, 23.583], [6.935, 0.898, 17.611], [4.123, 6.068, 16.39], [1.875, 6.205, 21.815], [7.124, 6.531, 23.627], [2.008, 4.773, 17.749], [7.123, 5.09, 22.102], [1.874, 3.677, 21.621], [4.074, 0.552, 15.503], [5.377, 3.674, 21.619], [3.623, 10.34, 22.107], [7.112, 4.85, 20.023], [8.873, 8.924, 21.621], [5.613, 4.747, 15.896], [0.125, 6.531, 23.63], [5.372, 0.953, 21.818], [7.124, 1.282, 23.628], [4.441, 3.146, 15.514], [0.269, 0.935, 17.175], [3.558, 4.981, 19.95], [8.873, 2.428, 23.203], [3.625, 3.722, 23.577], [5.387, 4.854, 18.04], [1.876, 7.676, 23.207], [1.874, 0.954, 21.817], [0.123, 1.282, 23.63], [3.626, 6.529, 23.628], [10.341, 3.847, 16.247], [1.532, 7.268, 18.946], [5.681, 7.204, 19.06], [0.124, 10.341, 22.106], [3.624, 5.09, 22.101], [8.941, 9.392, 19.206], [5.536, 2.334, 17.65], [5.457, 3.455, 19.407], [3.759, 6.286, 18.248], [7.286, 2.37, 19.305], [1.882, 2.541, 16.465], [5.123, 10.379, 17.772], [5.374, 7.677, 23.203], [1.874, 2.427, 23.205], [0.123, 8.973, 23.581], [5.259, 9.131, 19.411], [7.434, 9.173, 17.482], [3.516, 2.512, 19.12], [8.874, 0.952, 21.815], [1.889, 9.244, 19.199], [5.372, 8.925, 21.618], [5.416, 1.852, 14.174], [8.82, 7.382, 19.179], [5.374, 6.202, 21.813], [8.942, 0.738, 18.079], [7.121, 8.973, 23.578], [8.918, 4.963, 18.284], [7.124, 3.724, 23.579], [0.627, 7.298, 14.367], [0.121, 3.724, 23.576], [0.124, 5.092, 22.103], [8.874, 7.677, 23.206], [8.875, 6.204, 21.816], [0.169, 10.078, 20.007], [8.97, 3.419, 19.545], [7.292, 6.244, 18.788], [2.304, 8.622, 15.821], [7.496, 3.925, 16.422], [0.698, 8.052, 16.293], [3.664, 8.367, 18.145], [0.203, 4.932, 20.002], [9.314, 7.119, 13.901], [7.832, 10.105, 12.994], [7.494, 5.142, 12.013], [10.394, 6.35, 18.72], [7.063, 8.077, 16.135], [7.297, 6.438, 16.836], [8.888, 4.952, 16.338], [8.457, 10.489, 14.636], [3.87, 9.34, 16.334], [3.421, 7.039, 13.814], [7.085, 10.082, 19.856], [8.512, 8.401, 15.058], [6.779, 3.488, 14.095], [2.168, 0.328, 17.794], [7.05, 0.88, 15.566]]}, "structure_after_r2SCAN": {"cell_angstrom": [10.5, 10.5, 29.0], "elements": "O O O O O O Si O Si Si Si O O O O O Si Si Si O O O O O O Si Si Si O O O Si O O O O Si O O O O Si O O O O Si Si O O Si Si O O Si O O O O O Si Si Si Si O O O Si O O O Si O O Hf O O Hf Hf Hf O O O Hf O O O O Hf O O O Hf O O Hf O O O O Hf O Hf O O Hf O O O O O O Hf Hf Hf O Hf Hf O O O Hf Hf O Hf O O O Hf O Hf O O O O O O O O Hf Hf O O Hf Ga O O Ga O O Ga O O Ga Ti O Ti Ga Ga O O O O O O", "tags": "010001100100101110101101100111011110100001101111011100001100000110101010222211121121122122122121222111221222211122111111122211121211212121222211111111111111111111111", "positions_angstrom": [[2.609, 7.785, 8.405], [7.207, 2.224, 10.969], [5.663, 5.964, 8.622], [4.306, 8.141, 6.457], [8.296, 1.01, 6.294], [8.693, 7.606, 12.212], [8.074, 4.28, 13.199], [8.242, 5.737, 7.617], [5.286, 4.387, 8.556], [8.818, 2.337, 11.124], [10.488, 8.053, 6.571], [6.395, 3.799, 7.547], [2.148, 5.172, 14.927], [2.153, 3.563, 5.837], [5.357, 3.848, 10.046], [1.035, 9.705, 9.792], [1.026, 5.755, 11.059], [8.825, 5.439, 6.131], [1.27, 8.188, 9.234], [3.838, 4.085, 7.894], [4.845, 1.289, 10.226], [10.551, 6.7, 16.61], [0.274, 1.742, 6.127], [5.528, 0.285, 12.949], [5.904, 8.259, 12.634], [6.728, 1.001, 6.624], [0.624, 3.317, 6.371], [5.217, 7.449, 13.866], [7.815, 6.856, 9.88], [9.617, 0.909, 10.93], [6.477, 1.127, 8.252], [5.735, 0.212, 9.421], [8.969, 5.382, 14.168], [6.561, 9.895, 10.591], [4.976, 2.805, 12.412], [6.797, 8.0, 7.641], [0.586, 3.335, 9.471], [1.538, 8.068, 6.053], [9.853, 0.628, 8.322], [2.889, 5.972, 6.382], [6.051, 10.086, 6.2], [2.164, 6.376, 13.828], [1.213, 1.852, 9.708], [4.785, 4.361, 5.477], [3.886, 10.198, 19.84], [9.533, 3.281, 10.0], [1.686, 4.234, 16.143], [0.183, 0.587, 9.712], [9.567, 6.902, 5.833], [1.469, 4.474, 10.198], [6.531, 9.754, 12.238], [8.463, 6.344, 11.243], [9.976, 4.324, 5.801], [4.895, 9.647, 8.522], [7.15, 6.618, 8.434], [6.222, 2.207, 5.64], [5.493, 8.506, 15.198], [1.339, 7.231, 10.515], [7.487, 4.775, 5.368], [0.604, 3.731, 7.926], [3.409, 4.463, 6.36], [5.507, 8.925, 7.203], [6.265, 3.812, 5.926], [5.576, 2.546, 10.958], [1.8, 5.633, 12.457], [0.049, 7.833, 8.223], [9.008, 3.047, 12.613], [2.859, 7.511, 6.822], [9.928, 5.656, 11.171], [9.984, 9.557, 6.222], [6.112, 6.185, 14.295], [9.77, 0.587, 6.715], [9.193, 3.922, 21.389], [2.2, 9.173, 21.396], [7.443, 10.586, 21.874], [3.943, 1.527, 23.403], [0.549, 2.73, 18.775], [3.979, 1.876, 16.946], [2.202, 3.847, 19.303], [5.695, 2.674, 22.977], [10.229, 0.715, 15.201], [0.308, 9.489, 17.383], [3.948, 9.218, 23.354], [7.232, 1.252, 17.398], [4.328, 6.151, 16.199], [2.196, 6.451, 21.586], [7.446, 6.777, 23.398], [2.242, 4.922, 17.548], [7.445, 5.336, 21.873], [2.196, 3.923, 21.392], [4.332, 0.632, 15.419], [5.698, 3.92, 21.39], [3.944, 10.586, 21.878], [7.423, 5.101, 19.814], [9.195, 9.17, 21.392], [5.82, 4.764, 15.762], [0.446, 6.777, 23.401], [5.693, 1.199, 21.589], [7.445, 1.528, 23.399], [4.546, 3.248, 15.33], [0.538, 1.143, 16.931], [3.878, 5.217, 19.716], [9.194, 2.674, 22.974], [3.946, 3.968, 23.348], [5.747, 5.172, 17.867], [2.197, 7.922, 22.978], [2.195, 1.2, 21.588], [0.444, 1.528, 23.401], [3.947, 6.775, 23.399], [10.581, 3.929, 16.096], [1.896, 7.478, 18.663], [5.978, 7.478, 18.82], [0.445, 10.587, 21.877], [3.945, 5.336, 21.872], [9.244, 9.617, 18.974], [5.836, 2.74, 17.322], [5.742, 3.731, 19.19], [4.064, 6.549, 18.028], [7.538, 2.624, 19.107], [2.127, 2.652, 16.304], [5.464, 10.883, 17.802], [5.696, 7.923, 22.974], [2.195, 2.673, 22.976], [0.444, 9.219, 23.352], [5.611, 9.416, 19.178], [7.61, 9.423, 17.29], [3.84, 2.736, 18.925], [9.195, 1.198, 21.586], [2.199, 9.461, 18.983], [5.693, 9.171, 21.39], [5.567, 1.898, 14.069], [9.133, 7.609, 18.934], [5.696, 6.448, 21.584], [9.228, 1.014, 17.871], [7.442, 9.219, 23.349], [9.236, 5.16, 18.103], [7.445, 3.97, 23.35], [0.818, 7.353, 14.132], [0.442, 3.97, 23.348], [0.445, 5.338, 21.874], [9.196, 7.923, 22.977], [9.196, 6.45, 21.587], [0.481, 10.287, 19.766], [9.269, 3.616, 19.336], [7.574, 6.476, 18.565], [2.395, 8.842, 15.49], [7.805, 4.059, 16.295], [0.826, 8.249, 16.024], [4.018, 8.666, 17.787], [0.535, 5.179, 19.787], [9.505, 7.212, 13.732], [7.992, 10.159, 12.86], [7.562, 5.173, 11.943], [10.716, 6.553, 18.485], [7.313, 8.277, 15.962], [7.629, 6.655, 16.636], [9.167, 5.102, 16.164], [8.692, 10.679, 14.422], [3.992, 9.4, 16.002], [3.622, 7.11, 13.657], [7.432, 10.306, 19.684], [8.817, 8.548, 14.929], [6.88, 3.6, 14.052], [2.418, 0.503, 17.605], [7.279, 1.062, 15.344]]}, "run_times": ["melt and quench of 2 cells with the learned potential PET-MAD, 64 runs (165 atoms): 2,139 to 5,651 s each on 4 vCPUs (AMD EPYC, Intel Xeon).", "r²SCAN relaxation, 128 runs (165 atoms): 107 to 778 s each on 16 vCPUs (AMD EPYC, Intel Xeon).", "HSE06 single point, 4 runs (165 atoms): 545 to 797 s each on 16 vCPUs (AMD EPYC)."]}